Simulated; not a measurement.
{"formula": "Pa3Be2Si4", "space_group": "C2/m", "property": "Bader charges", "method": {"name": "r²SCAN, with Bader's analysis of the density", "program": "our DFT code", "known_error": "In our tests on over 100 crystals, our DFT code's and VASP's mean charges of an element differed by 0.01 e in the median, and by about 0.3 e at most, in perchlorates, where our DFT code's match a calculation with all the electrons."}, "notes": ["Sites are numbered by element in the order of the structure's list, and are given only where an element's atoms differ by 0.05 e or more.", "A Bader charge is not an oxidation state: in a salt it's usually smaller, and in an alloy it also counts how the atoms share the space.", "Our own script averages the atoms' charges, and gives any maximum of the density on a bond between two like atoms of a non-metal or metalloid to those atoms.", "Electrons between the atoms, as in an electride, count as an atom's unless the density has a maximum there.", "The values leave out spin–orbit coupling.", "The remaining notes are on the crystal's structure and ground state.", "Few compounds of Pa have been made, so a missing competing phase is likelier than usual.", "DFT can miss strong correlation in the 5f bands of protactinium, so the real states at the Fermi level may be quite different."], "structure": {"cell": {"a": 10.573, "b": 3.854, "c": 7.825, "beta": 97.44}, "sites": [["Pa", "2a", 0, 0, 0], ["Pa", "4i", 0.3344, 0, 0.3342], ["Be", "4i", 0.3897, 0, 0.7174], ["Si", "4i", 0.0596, 0, 0.3837], ["Si", "4i", 0.2829, 0, 0.9345]], "relaxed_in": "r²SCAN", "starting_structure": "a calculated one from the Alexandria database"}, "values": {"mean_charges_e": {"Pa": 1.46, "Be": 1.1, "Si": -1.65}, "charges_of_unlike_sites_e": {"Si1": -1.94, "Si2": -1.35}, "mean_basin_volumes_Å3": {"Pa": 21.6, "Be": 4.5, "Si": 21.1}}, "ground_state": {"method": "r²SCAN", "program": "our DFT code", "energy_above_hull_meV_per_atom": 0, "magnetic_order": "none"}, "run_times": {"this_property": ["Our DFT code, r²SCAN single point with Bader charges (9 atoms, 588 k-points): 24 s on 16 vCPUs (Intel Xeon)."]}}